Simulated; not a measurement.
{"material": "amorphous SiO₂/largely crystalline HfO₂ with an oxide layer of 50% Mg and 50% Rb", "family": "dipole layers between amorphous silica and largely crystalline hafnia", "design": {"dopant": "Rb", "codopant": "Mg", "share": 50}, "added_cations_1e14_per_cm2": {"Mg": 3.63, "Rb": 3.63}, "method": "Learned potentials made this structure. NEP89 quenched the two films, and PET-MAD relaxed them, and then, with every mass set to 25 u, melted the middle of the stack at 5000 K, held it at 3200 K for 4.5 ps, cooled it to 1400 K in 9 ps and then to 100 K, and relaxed it. r²SCAN at 500 eV (PAW, Γ point, dipole correction) then relaxed it for up to 12 steps, towards 0.12 eV/Å. Atoms tagged 0 stayed where the potentials put them, and those tagged 2 moved as one body. The undoped stacks' and crystalline oxides' values were calculated beforehand in the DFT code, with the same PAW files. A threshold shift is the vacuum step of a blank, which is the same stack with a layer of HfO₂, less this stack's.", "check_against_measurements": "This method missed its check: for six elements, differences between mean shifts were 0.32 V off, where 0.25 was allowed and predicting no change gives 0.44. That supports a large change's direction, and not its size. The other quantities are unchecked. No measured shift was compared for Rb.", "limits": "There is no silicon channel, gate metal or fixed charge, and the layer was put at the interface by hand. The potentials have no explicit long-range electrostatics. PET-MAD's energies favour large dipoles more than r²SCAN's do, so it probably exaggerates differences between layers. The slab's free faces can set its gap. The melt's height is fixed by an assumed volume for each oxide, which the added thickness mostly repeats.", "note": "This is one small glass. Its step scatters from glass to glass by 0.6 to 1.2 V, depending on the layer, so only the mean of many is a prediction. A state's shares are as the DFT code divides it among the atoms, and another division would give other shares.", "zero_of_the_shifts": "The blank only adds HfO₂ to HfO₂, which should shift nothing, yet its vacuum step lies 0.26 ± 0.05 V from that of the stack with no layer, for an unknown cause. So the zero of these shifts is unsure by about that much, and those from the blank were mostly more negative than the measured ones.", "threshold_shift_of_all_cells_V": {"mean": -1.329, "standard_error": 0.092, "cells": 126, "mean_from_the_stack_with_no_layer": -1.071}, "r2SCAN": {"vacuum_step_hafnia_less_silica_eV": -0.441, "slab_gap_eV": 3.806, "highest_filled_state_shares": {"O": 0.94, "Si": 0.0, "Hf": 0.04, "Rb": 0.0, "Mg": 0.01}, "lowest_empty_state_shares": {"O": 0.62, "Si": 0.18, "Hf": 0.04, "Rb": 0.12, "Mg": 0.04}, "threshold_shift_V": -1.417, "largest_force_left_eV_per_angstrom": 0.485, "dopants": {"Mg": {"effective_coordination_number": 3.86, "oxygen_bond_angstrom": 1.962, "share_of_its_oxygens_on_Si": 0.29, "share_of_its_oxygens_on_Hf": 0.71}, "Rb": {"effective_coordination_number": 5.4, "oxygen_bond_angstrom": 2.991, "share_of_its_oxygens_on_Si": 0.45, "share_of_its_oxygens_on_Hf": 0.55}}, "Si_O_Si_bridges": 46, "oxygens_on_one_Si": 4, "O_O_bonds": 0}, "structure_from_the_learned_potentials": {"cell_angstrom": [10.5, 10.5, 29.0], "elements": "O O Si O Si O O O O O Si Si O O O O O O O Si O O Si O O O O O Si O O O O Si O Si O Si O O Si O O O Si O O O Si O Si Si Si Si Si O O O O O O O O O Si Si Si Si O Si O Si Hf O O O Hf Hf O O O O O O Hf Hf O O O O O O O O O O O O O O O Hf Hf O O Hf Hf O O Hf Hf O O O Hf O O Hf Hf Hf O Hf O O O O O Hf O O Hf Hf O Hf O O O O Hf Hf O O Hf Hf Rb O Mg Mg Mg Rb O O Mg O O O Rb Rb", "tags": "00010011011110000011101100110101000001010110010010111111110011111000000011221221212122212111122122222211211112222122112211212112221121111212111211111111111111", "positions_angstrom": [[3.497, 2.172, 6.378], [4.709, 10.22, 8.705], [0.591, 2.062, 8.74], [7.465, 2.594, 9.453], [2.102, 1.363, 6.388], [1.678, 7.81, 5.28], [0.93, 1.856, 10.351], [3.735, 4.113, 12.557], [9.574, 1.588, 8.396], [8.674, 0.494, 10.592], [6.793, 3.997, 9.851], [0.536, 4.905, 13.305], [5.549, 3.66, 10.836], [1.025, 2.388, 5.723], [9.637, 4.157, 6.471], [4.038, 8.484, 5.932], [7.383, 0.137, 8.347], [5.687, 0.768, 6.538], [4.934, 8.051, 10.8], [3.295, 5.679, 12.232], [10.138, 6.02, 10.252], [10.448, 8.305, 9.013], [4.701, 1.04, 9.71], [7.666, 4.984, 10.818], [1.365, 6.654, 7.661], [8.922, 6.267, 8.092], [8.154, 7.754, 10.229], [2.378, 8.001, 9.937], [2.509, 8.99, 6.038], [9.444, 9.285, 12.534], [2.26, 10.498, 5.513], [3.664, 1.811, 10.78], [4.19, 7.248, 8.309], [8.236, 1.189, 9.215], [9.948, 6.637, 5.746], [6.011, 10.142, 7.68], [7.526, 5.428, 6.052], [3.853, 7.285, 9.88], [5.747, 3.474, 6.453], [5.004, 9.61, 12.865], [4.978, 2.168, 6.993], [9.599, 5.432, 12.646], [9.612, 3.446, 10.884], [4.911, 2.234, 8.636], [9.001, 5.64, 6.6], [6.663, 7.524, 12.931], [5.216, 6.1, 6.413], [1.629, 1.094, 7.937], [0.142, 2.474, 11.637], [0.963, 3.523, 8.1], [5.261, 7.995, 12.416], [9.319, 7.174, 9.361], [5.848, 0.463, 12.411], [4.488, 2.888, 11.76], [9.247, 4.995, 11.094], [3.547, 5.858, 10.634], [1.786, 5.846, 12.827], [0.941, 3.43, 12.678], [6.573, 4.87, 8.506], [2.074, 9.091, 7.591], [7.381, 0.437, 12.879], [5.847, 0.58, 10.78], [9.985, 1.342, 12.586], [5.11, 1.867, 12.903], [8.849, 0.204, 12.18], [6.244, 4.941, 6.899], [4.938, 7.596, 6.941], [1.471, 7.997, 8.586], [6.199, 8.6, 7.213], [1.042, 6.544, 6.062], [1.518, 5.007, 5.778], [0.704, 3.779, 6.498], [9.864, 9.6, 19.454], [1.243, 2.784, 19.528], [6.418, 6.546, 21.904], [9.918, 4.023, 21.714], [6.579, 3.715, 19.511], [8.167, 5.43, 22.196], [8.163, 9.309, 23.65], [8.106, 10.443, 20.106], [6.417, 4.021, 21.713], [8.186, 5.15, 20.07], [2.917, 6.545, 21.906], [8.434, 2.674, 15.638], [4.666, 5.431, 22.196], [1.166, 0.183, 22.182], [8.17, 6.87, 23.716], [10.189, 2.943, 17.567], [9.916, 1.302, 21.896], [6.469, 5.003, 17.967], [0.863, 8.202, 19.257], [10.005, 0.372, 17.962], [4.8, 2.577, 19.871], [4.664, 9.31, 23.654], [4.667, 6.87, 23.72], [7.88, 10.398, 16.193], [6.414, 9.274, 21.701], [4.665, 4.056, 23.666], [9.917, 6.548, 21.894], [4.665, 1.615, 23.711], [9.917, 9.276, 21.699], [6.418, 8.02, 23.287], [4.918, 6.35, 18.218], [4.624, 10.282, 20.051], [2.917, 9.271, 21.7], [7.259, 8.623, 16.686], [9.998, 3.96, 19.389], [8.321, 2.724, 19.244], [6.319, 2.147, 17.777], [1.166, 5.431, 22.195], [9.917, 8.018, 23.282], [1.168, 4.057, 23.667], [1.166, 1.614, 23.713], [1.301, 5.245, 20.034], [2.917, 8.02, 23.287], [2.916, 1.297, 21.895], [1.297, 7.016, 16.48], [4.69, 1.169, 18.416], [9.917, 2.764, 23.294], [6.416, 2.763, 23.293], [2.868, 10.491, 17.999], [1.277, 1.536, 17.817], [8.165, 4.056, 23.669], [10.03, 5.62, 18.102], [2.915, 4.021, 21.711], [6.205, 7.352, 19.343], [3.113, 5.167, 17.956], [4.665, 0.181, 22.181], [1.162, 6.869, 23.717], [6.416, 1.298, 21.898], [8.276, 1.636, 17.232], [3.053, 3.821, 19.552], [8.166, 1.614, 23.715], [2.68, 9.306, 19.591], [1.126, 0.074, 20.081], [4.681, 5.166, 20.048], [3.33, 7.65, 18.703], [1.165, 9.309, 23.653], [1.523, 6.511, 18.33], [8.166, 0.184, 22.181], [5.875, 9.908, 17.878], [8.302, 8.462, 18.5], [6.514, 9.238, 19.631], [2.916, 2.763, 23.291], [6.916, 5.016, 15.023], [4.096, 6.919, 12.975], [10.333, 2.963, 15.592], [8.097, 6.353, 18.484], [10.098, 6.223, 16.164], [3.254, 3.71, 15.515], [1.342, 1.781, 15.884], [5.542, 7.407, 16.58], [8.33, 7.808, 12.106], [3.222, 2.483, 17.9], [0.267, 4.785, 14.867], [8.369, 7.054, 16.2], [3.213, 8.823, 15.774], [1.657, 9.758, 12.067]]}, "structure_after_r2SCAN": {"cell_angstrom": [10.5, 10.5, 29.0], "elements": "O O Si O Si O O O O O Si Si O O O O O O O Si O O Si O O O O O Si O O O O Si O Si O Si O O Si O O O Si O O O Si O Si Si Si Si Si O O O O O O O O O Si Si Si Si O Si O Si Hf O O O Hf Hf O O O O O O Hf Hf O O O O O O O O O O O O O O O Hf Hf O O Hf Hf O O Hf Hf O O O Hf O O Hf Hf Hf O Hf O O O O O Hf O O Hf Hf O Hf O O O O Hf Hf O O Hf Hf Rb O Mg Mg Mg Rb O O Mg O O O Rb Rb", "tags": "00010011011110000011101100110101000001010110010010111111110011111000000011221221212122212111122122222211211112222122112211212112221121111212111211111111111111", "positions_angstrom": [[3.497, 2.172, 6.378], [4.709, 10.22, 8.705], [0.591, 2.062, 8.74], [7.487, 2.603, 9.471], [2.102, 1.363, 6.388], [1.678, 7.81, 5.28], [0.981, 1.709, 10.294], [3.838, 4.21, 12.585], [9.574, 1.588, 8.396], [8.638, 0.487, 10.6], [6.829, 4.013, 9.862], [0.838, 4.671, 13.268], [5.557, 3.713, 10.806], [1.025, 2.388, 5.723], [9.637, 4.157, 6.471], [4.038, 8.484, 5.932], [7.383, 0.137, 8.347], [5.687, 0.768, 6.538], [4.914, 8.166, 10.758], [3.372, 5.756, 12.219], [10.004, 6.213, 10.468], [10.448, 8.305, 9.013], [4.674, 1.05, 9.712], [7.756, 4.89, 10.9], [1.365, 6.654, 7.661], [8.922, 6.267, 8.092], [8.022, 7.885, 10.047], [2.359, 7.997, 9.935], [2.509, 8.99, 6.038], [9.32, 9.349, 12.626], [2.26, 10.498, 5.513], [3.677, 1.885, 10.77], [4.19, 7.248, 8.309], [8.236, 1.189, 9.215], [9.948, 6.637, 5.746], [6.011, 10.142, 7.68], [7.526, 5.428, 6.052], [3.843, 7.353, 9.872], [5.747, 3.474, 6.453], [5.016, 9.695, 12.885], [4.978, 2.168, 6.993], [9.802, 5.063, 12.781], [9.867, 3.492, 10.742], [4.911, 2.234, 8.636], [9.001, 5.64, 6.6], [6.64, 7.649, 12.872], [5.216, 6.1, 6.413], [1.629, 1.094, 7.937], [0.275, 2.412, 11.555], [0.963, 3.523, 8.1], [5.232, 8.114, 12.354], [9.262, 7.237, 9.344], [5.831, 0.547, 12.404], [4.492, 2.96, 11.735], [9.342, 4.946, 11.192], [3.638, 5.916, 10.63], [1.83, 5.839, 12.721], [1.25, 3.261, 12.535], [6.573, 4.87, 8.506], [2.074, 9.091, 7.591], [7.365, 0.599, 12.903], [5.831, 0.605, 10.779], [9.951, 1.445, 12.562], [5.122, 1.957, 12.891], [8.836, 0.292, 12.196], [6.244, 4.941, 6.899], [4.938, 7.596, 6.941], [1.471, 7.997, 8.586], [6.199, 8.6, 7.213], [1.042, 6.544, 6.062], [1.518, 5.007, 5.778], [0.704, 3.779, 6.498], [11.398, 9.111, 19.498], [2.743, 2.275, 19.524], [7.926, 5.995, 21.965], [11.426, 3.472, 21.775], [8.068, 3.154, 19.601], [9.676, 4.88, 22.257], [9.671, 8.759, 23.711], [9.616, 9.898, 20.136], [7.926, 3.471, 21.773], [9.7, 4.586, 20.183], [4.425, 5.994, 21.967], [9.815, 2.157, 15.766], [6.175, 4.881, 22.257], [2.674, -0.368, 22.243], [9.679, 6.32, 23.777], [11.666, 2.538, 17.598], [11.425, 0.752, 21.957], [8.014, 4.523, 18.126], [2.366, 7.717, 19.215], [11.57, -0.1, 18.012], [6.24, 2.04, 19.918], [6.173, 8.76, 23.715], [6.175, 6.319, 23.78], [9.475, 9.932, 16.292], [7.922, 8.723, 21.762], [6.174, 3.506, 23.726], [11.426, 5.997, 21.955], [6.173, 1.064, 23.772], [11.426, 8.726, 21.76], [7.926, 7.47, 23.348], [6.429, 5.844, 18.351], [6.115, 9.772, 20.085], [4.425, 8.721, 21.761], [8.827, 8.143, 16.693], [11.488, 3.489, 19.434], [9.851, 2.198, 19.347], [7.827, 1.675, 17.912], [2.674, 4.88, 22.256], [11.426, 7.468, 23.342], [2.676, 3.506, 23.728], [2.675, 1.064, 23.774], [2.788, 4.731, 20.05], [4.425, 7.469, 23.348], [4.424, 0.747, 21.956], [2.818, 6.35, 16.463], [6.16, 0.676, 18.435], [11.425, 2.213, 23.355], [7.925, 2.213, 23.353], [4.326, 10.02, 18.032], [2.777, 1.125, 17.75], [9.674, 3.506, 23.73], [11.426, 5.22, 18.17], [4.423, 3.47, 21.772], [7.708, 6.867, 19.505], [4.64, 4.679, 18.026], [6.173, -0.369, 22.241], [2.67, 6.319, 23.777], [7.925, 0.747, 21.959], [9.778, 1.145, 17.355], [4.544, 3.301, 19.594], [9.675, 1.064, 23.776], [4.182, 8.818, 19.627], [2.626, -0.472, 20.166], [6.192, 4.626, 20.115], [4.827, 7.159, 18.729], [2.674, 8.759, 23.714], [3.017, 6.0, 18.357], [9.675, -0.366, 22.242], [7.364, 9.454, 17.901], [9.81, 7.91, 18.491], [7.987, 8.768, 19.668], [4.425, 2.213, 23.351], [8.311, 4.428, 15.367], [4.093, 7.041, 12.961], [11.654, 2.621, 15.596], [9.513, 5.898, 18.816], [11.487, 5.852, 16.21], [4.544, 3.493, 15.431], [2.687, 1.422, 15.829], [7.17, 6.832, 16.726], [8.217, 7.984, 11.9], [4.726, 2.02, 17.854], [0.982, 4.436, 14.823], [10.017, 6.973, 15.73], [4.921, 8.209, 15.804], [1.146, 9.104, 14.259]]}, "run_times": ["melt and quench of 2 cells with the learned potential PET-MAD, 64 runs (158 atoms): 4,064 to 5,571 s each on 4 vCPUs (AMD EPYC).", "r²SCAN relaxation, 126 runs (158 atoms): 115 to 1,168 s each on 16 vCPUs (AMD EPYC, Intel Xeon).", "HSE06 single point, 4 runs (158 atoms): 514 to 966 s each on 16 vCPUs (AMD EPYC, Intel Xeon)."]}